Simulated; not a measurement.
{"step": "SiH2I2* → SiH2I* + I*", "face": "tetragonal MoSi₂(110)", "about": "Part of a network of reactions for the thermal atomic layer deposition of MoSi2 on itself. The slab was cut from the crystal at rev-vdW-DF2's lattice (a = 3.215, c = 7.867 Å), and is 6.8 Å thick, with its lowest 50% of atoms held and Mo and Si outermost. In rev-vdW-DF2 its surface energy is 8% above that of the lowest face that was tried, (112), at chemical potentials midway between those of the film's equilibria with its two neighbouring solids. In rev-vdW-DF2's tests of this slab with Cl, CO and an adatom, a finer k-mesh than the energies' moved an energy of adsorption by up to 0.005 eV (0.2%), a wider cell (where the site was the same) by 0.007 eV (0.3%), and more held layers by 0.04 eV (2.1%), where the percentages are of those energies' mean size. The film is taken to be this form of the crystal, though it may grow in another, or be amorphous.", "method": "Plane-wave PAW DFT in our DFT code. rev-vdW-DF2 made the structures and vibrations, from starts that learned potentials proposed, and r²SCAN+rVV10, optB88-vdW and RPBE are single points on those structures. optB88-vdW is close kin to rev-vdW-DF2, so their agreement shows little, and RPBE has no dispersion, so it binds large fragments too weakly. A star marks what is adsorbed. Each fragment is alone in its cell on a clean face, where a film that grows is crowded and rough. Energies are electronic, with no zero-point energy unless they say so. The slab is Mo28Si56, with its lowest 42 atoms held, in a cell of 1.25 nm² by 22.5 Å, with a dipole correction. Its k-mesh is 2×2 shifted for structures and 3×3 for energies, which are extrapolated from a Gaussian smearing of 0.2 eV. Each energy had a search for lower electronic states. rev-vdW-DF2's also tested for a magnet, and the other methods have spin only where it found one. Wavenumbers are with the slab held still, so by the reduced mass the stretch of a bond to one of its atoms is too low, by up to about half where that atom is much the lighter. Reactants and products are each at their lowest found, and apart, from runs that aren't among those timed here. For a metal complex that any cycle doses, a whole silane, H2, O2, O3 and N2O, that is only among the forms in which it lands from the gas. Free molecules and solids were relaxed in rev-vdW-DF2 too, in cells and meshes of their own, and each method has one cutoff for them and the slab. Atoms count as bonded within 1.22 times the sum of their covalent radii plus 0.1 Å, and hollows of different stacking aren't told apart.", "search": "The learned potential PET-MAD began 18 scans and 40 guesses with the bonds half made, and refined the lowest, which it also tried at 24 other places. Another learned potential climbed from 32 copies of the lowest tops. DFT tried 3 of the lowest paths, and a lower one may exist. Moves between sites and conformers are taken to be faster than the step. One calculator jumped between all these structures, which is the likely cause of any warning on its trajectory's energy.", "known_errors": ["Against 15 barriers of small molecules on Ru, Rh, Ir and NiAl, derived from measurements (three are those of functionals that match molecular beams, one of them RPBE), the mean absolute error was 0.41 eV (46% of the mean size) in rev-vdW-DF2, 0.50 (55%) in r²SCAN+rVV10, 0.35 (39%) in optB88-vdW and 0.16 (18%) in RPBE. On average rev-vdW-DF2 put the 7 from the gas 0.56 eV (77%) too low, the 5 splittings on the surface 0.29 eV (31%) too low and the 3 recombinations 0.28 eV (22%) too high. In rev-vdW-DF2, 29 differences between them of over 0.2 eV (0.87 on average) were 58% off, and 86% had the right sign. So rev-vdW-DF2 missed our pass mark (0.2 eV and 25%, with differences under 50% off and 85% right in sign). RPBE met it. Trends between faces are barely tested. No measured case had a halogen, a precursor or a large ligand, or was on Mo or a silicide.", "A random 162 steps were searched again on PET-MAD alone, about three times as hard and from another seed. In rev-vdW-DF2 its top was over 0.1 eV lower (about 14% of a typical barrier) in 24, and that much higher in 11. Only 10 of the lower ones were converged saddles that lead to the products, and those were at most 0.5 eV lower.", "As a test of the program alone, VASP made r²SCAN+rVV10 single points on the same structures for 1099 steps of smaller fragments without spin. Its barriers differed from our DFT code's by a mean 0.004 eV (0.6% of their mean size), and by at most 0.03."], "outcome": "The top is a saddle that was converged on DFT's forces, with a negative curvature along its mode. DFT relaxations from its two sides gave the structures before and after it. Those could stop at 0.05 eV/Å, so either may be a shelf and no true minimum.", "top_above_the_reactants_eV": {"rev-vdW-DF2": 0.17, "r²SCAN+rVV10": 0.16, "optB88-vdW": 0.17, "RPBE": 0.18, "range": "0.02 eV, 12% of their mean size (0.01 eV without RPBE)"}, "top_above_the_free_molecule_eV": {"rev-vdW-DF2": -2.67, "r²SCAN+rVV10": -2.59, "optB88-vdW": -2.54, "RPBE": -1.24, "range": "1.43 eV, 63% of their mean size (0.13 eV without RPBE)", "signs": "agree"}, "reaction_energy_eV": {"rev-vdW-DF2": -0.01, "r²SCAN+rVV10": -0.07, "optB88-vdW": -0.14, "RPBE": -0.19, "range": "0.18 eV, 176% of their mean size (0.13 eV without RPBE)", "signs": "too near zero to tell"}, "rates": {"about": "By transition-state theory, at kT/h over the highest in free energy of the top and the two sides, with no tunnelling, diffusion or count of equivalent paths. Where two fragments meet, a constant is per site, and is to be multiplied by both coverages. The adsorbate's atoms vibrate harmonically on a rigid slab, with imaginary modes and those under 50 cm⁻¹ raised to that, which understates the entropy of what is loosely bound.", "°C": [200, 300, 400], "forward": {"rev-vdW-DF2_zero_point_change_to_the_top_eV": 0.0, "rev-vdW-DF2_prefactor_over_the_top_at_300_°C_per_s": "3.0e+12", "log10_rate_constant_per_s": {"rev-vdW-DF2": [10.6, 11.0, 11.2], "r²SCAN+rVV10": [10.7, 11.0, 11.3], "optB88-vdW": [10.7, 11.0, 11.2], "RPBE": [10.6, 10.9, 11.1], "range": [0.1, 0.1, 0.2], "range_without_RPBE": [0.1, 0.0, 0.1]}}, "backward": {"rev-vdW-DF2_zero_point_change_to_the_top_eV": -0.03, "rev-vdW-DF2_prefactor_over_the_top_at_300_°C_per_s": "1.2e+12", "log10_rate_constant_per_s": {"rev-vdW-DF2": [10.5, 10.8, 11.0], "r²SCAN+rVV10": [9.9, 10.3, 10.6], "optB88-vdW": [9.1, 9.7, 10.0], "RPBE": [8.5, 9.1, 9.6], "range": [2.0, 1.7, 1.4], "range_without_RPBE": [1.4, 1.1, 1.0]}}, "from_the_gas": {"about": "Of an ideal gas that is trapped at every collision, and then either leaves or takes this step, on 15 sites a nm².", "collisions_per_site_and_s_at_10_Pa": [4800.0, 4400.0, 4000.0], "log10_chance_per_collision": {"rev-vdW-DF2": [0.0, 0.0, 0.0], "r²SCAN+rVV10": [0.0, 0.0, 0.0], "optB88-vdW": [0.0, 0.0, 0.0], "RPBE": [0.0, 0.0, 0.0], "range": [0.0, 0.0, 0.0], "range_without_RPBE": [0.0, 0.0, 0.0]}}}, "in_rev-vdW-DF2": {"apart": {"SiH2I2*": "I to 1 Mo (×2); Si to 1 Mo and 1 Si; H to 1 Mo", "I*": "I to 1 Mo", "SiH2I*": "Si to 1 Mo; I to 1 Mo"}, "along_the_path": {"before": {"eV_against_the_top_on_the_structures_mesh": -0.13, "parting_Si2–I5_Å": 2.79, "bonded": "I to 1 Mo (×2); Si to 1 Mo and 1 Si; H to 1 Mo"}, "top": {"eV_against_the_top_on_the_structures_mesh": 0.0, "parting_Si2–I5_Å": 2.96, "bonded": "I to 1 Mo (×2); Si to 1 Mo and 2 Si; H to 1 Mo"}, "after": {"eV_against_the_top_on_the_structures_mesh": -0.46, "parting_Si2–I5_Å": 3.73, "bonded": "I to 1 Mo (×2); Si to 1 Mo and 2 Si; H to 1 Mo"}}, "at_the_top": {"bonds_to_the_slab_Å": {"I1–Mo(s)": [2.84], "Si2–Si(s)": [2.47, 2.79], "Si2–Mo(s)": [2.56], "H3–Mo(s)": [1.81], "I5–Mo(s)": [2.86]}, "own_bonds_Å": {"I1–Si2": 2.85, "Si2–H3": 1.77, "Si2–H4": 1.5, "Si2–I5": 2.96}, "bader_charge_e": -0.7, "bader_charges_e": {"I1": -0.36, "Si2": 1.09, "H3": -0.47, "H4": -0.61, "I5": -0.35}, "work_function_eV": {"clean": 4.45, "with_it": 4.72}, "d_band_centre_of_the_bonded_atoms_when_clean_eV": -0.11, "largest_move_of_a_slab_atom_Å": 0.13, "wavenumbers_cm-1": "28i 32 48 57 99 107 116 169 265 341 491 697 950 1602 2107", "structure_Å": "I1 0.00 0.00 2.73; Si2 1.08 2.54 2.04; H3 1.36 4.26 1.73; H4 0.82 2.94 3.46; I5 3.80 1.55 2.69; Mo(s) 0.13 -0.42 -0.07; Si(s) 1.90 1.49 -0.04; Si(s) -0.78 2.07 0.01; Mo(s) 1.02 4.04 -0.03; Mo(s) 4.43 1.09 -0.06"}}, "notes": ["Past the top further bonds part, to give SiH2* + 2 I*, so the path doesn't end at the equation's products, and any backward rate follows only from detailed balance."], "doubts": ["Some of these results are doubtful; see the notes after them."], "notes_on_the_results": {"doubts": ["On PET-MAD the molecule broke as it landed in 20 of 112 tries, so it probably also has a faster way to split than this one."]}, "run_times": ["a search for a fragment's poses with the learned potential PET-MAD (89 atoms): 827 s on 16 vCPUs (Intel Xeon).", "a search for a step's saddles with the learned potential PET-MAD (89 atoms): 545 s on 16 vCPUs (Intel Xeon).", "rev-vdW-DF2 search for a saddle and its ends in our DFT code, with the learned potential PET-MAD choosing the steps, 3 runs (89 atoms): 466 to 2,749 s each on 16 vCPUs (AMD EPYC, Intel Xeon).", "rev-vdW-DF2 relaxation of a slab in our DFT code (84 atoms): 23 s on 16 vCPUs (AMD EPYC).", "rev-vdW-DF2 single point on a slab in our DFT code, with a search for lower electronic states, 3 runs (84 to 89 atoms): 35 to 324 s each on 16 vCPUs (AMD EPYC, Intel Xeon).", "r²SCAN+rVV10 single point on a slab in our DFT code, with a search for lower electronic states, 2 runs (84 to 89 atoms): 246 to 251 s each on 16 vCPUs (Intel Xeon).", "optB88-vdW single point on a slab in our DFT code, with a search for lower electronic states, 2 runs (84 to 89 atoms): 63 to 79 s each on 16 vCPUs (Intel Xeon).", "RPBE single point on a slab in our DFT code, with a search for lower electronic states, 2 runs (84 to 89 atoms): 101 to 103 s each on 16 vCPUs (Intel Xeon).", "searches for saddles and their ends with a learned potential, and not DFT (89 atoms): 38 s on one shared H100.", "rev-vdW-DF2 relaxation of a held top in our DFT code, with the learned potential PET-MAD choosing the steps (89 atoms): 214 s on 16 vCPUs (Intel Xeon).", "rev-vdW-DF2 force constants of an adsorbate by finite differences in our DFT code (89 atoms): 379 s on 16 vCPUs (AMD EPYC)."]}